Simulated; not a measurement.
{"formula": "KMg4Mn6O15", "space_group": "Im-3m", "property": "magnetic ordering temperature, exchange couplings and magnons", "method": {"name": "r²SCAN linear response, with a classical Monte Carlo", "program": "The DFT code and UppASD 6.0.2"}, "notes": ["The spins are turned slightly, with all the electrons free to relax, and the energy is mapped on E = −Σ J e·e over pairs of unit vectors, so a positive J favours parallel spins.", "The magnons are from linear spin-wave theory without anisotropy.", "The response leaves out the U with which the crystal was relaxed.", "The Curie–Weiss temperature is much rougher than an ordering temperature, and can have the wrong sign where couplings compete.", "A coupling's neighbours are the number of such pairs that an atom of its first site has, on average.", "An element's sites are numbered as they come in the structure.", "The remaining notes are on the crystal's structure and ground state.", "r²SCAN+U can choose the wrong magnetic order, or give one to a crystal that really has none."], "caution": "The crystal's structure or ground state is in some doubt; see the notes after the results.", "structure": {"cell": {"a": 8.274}, "sites": [["K", "2a", 0, 0, 0], ["Mg", "8c", 0.25, 0.25, 0.25], ["Mn", "12d", 0.25, 0, 0.5], ["O", "6b", 0, 0.5, 0.5], ["O", "24h", 0, 0.2691, 0.2691]], "relaxed_in": "r²SCAN+U (U = 1.7 eV on Mn)", "starting_structure": "a calculated one from the Materials Cloud three-dimensional crystals database, as copied in the data set Massive Atomic Diversity"}, "values": {"curie_temperature_K": 349, "mean_field_temperature_K": 603, "curie_weiss_temperature_K": 603, "model_keeps_the_order": true, "magnon_bandwidth_meV": 156, "spin_wave_stiffness_meV_Å2": 210, "exchange_stiffness_pJ_per_m": 6.2, "mean_spins_with_what_they_induce_μB": {"Mn": 3.5}, "chief_couplings": [{"pair": "Mn–Mn", "distance_Å": 2.93, "neighbours": 4, "J_meV": 10.4}, {"pair": "Mn–Mn", "distance_Å": 4.14, "neighbours": 2, "J_meV": 58.1}, {"pair": "Mn–Mn", "distance_Å": 5.85, "neighbours": 4, "J_meV": -0.41}]}, "ground_state": {"method": "r²SCAN+U", "program": "dft", "energy_above_hull_meV_per_atom": 0, "magnetic_order": "ferromagnetic"}, "notes_on_the_results": {"notes": ["In this calculation it is an insulator, with a gap of 0.34 eV. That is judged on a k-mesh, between whose points so narrow a gap may close. The moment on O1 (0.13 μB) counts as induced, and not as a spin. Induced moments are by Hirshfeld's partitioning.", "All of one atom's couplings add up to: Mn +156 meV. The model fades them out between 7 and 14 Å, and each sum is of the faded ones, though the chief couplings are given whole.", "In the model this order is stable against every small turn, so no spiral, canting or other order lies lower.", "The response is on a k-mesh of 125 points, with a smearing of 0.05 eV.", "The remaining notes are on the crystal's structure and ground state.", "The crystal comes out as a metal with its U, which suits insulators: a U favours moments, and an order of charges or orbitals that would open a gap can be missed."]}, "run_times": {"this_property": ["r²SCAN single point (26 atoms, 4×4×4 k-mesh, spin-polarised, light settings): 23 s on 4 vCPUs (AMD EPYC).", "r²SCAN single point with exchange couplings (26 atoms, 5×5×5 k-mesh, spin-polarised): 1.9 min on 16 vCPUs (Intel Xeon).", "UppASD, classical Heisenberg Monte Carlo temperature scan with the model's ground state and spin waves (6 spins and 726 couplings per cell, supercells of some thousands of spins): 1.8 min on 2 vCPUs (AMD EPYC).", "Together these used 35 vCPU-minutes."]}}